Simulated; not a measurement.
{"formula": "BaU2O7", "space_group": "I4_1/amd", "property": "Seebeck coefficient against doping and temperature", "of": {"carriers": "holes"}, "method": {"name": "Boltzmann equation at a constant relaxation time, on r²SCAN's bands with spin–orbit coupling", "program": "The DFT code and BoltzTraP2 26.3.1", "known_error": "In our only tests with gaps over 1 eV in r²SCAN, on three oxides and TiCoSb, whose gaps reach 2.2 eV, it fell short of all 14 measured coefficients, typically by a third."}, "notes": ["BoltzTraP2 interpolated the bands from 46 k-points that symmetry leaves distinct, and misses further points near the edges by about 1 meV.", "Each mass is that of one parabolic band with as many holes and the same conductivity or Seebeck coefficient.", "The values without an axis are for grains of all orientations side by side.", "While one sign of carrier conducts, the coefficient depends on how the relaxation time changes with energy, and not on its length. The second set of values has scattering in proportion to the density of states, which in doped crystals missed measurements by more, nearly always falling short, and sometimes had the wrong sign.", "Doping only moves the Fermi level in the static crystal's bands, which is crude at 10²¹ per cm³. Phonon drag and polarons are left out, and whether the crystal can be so doped or so heated isn't calculated.", "The remaining notes are on the crystal's structure and ground state.", "Where empty 5f levels set the gap, that in r²SCAN can be far narrower than a hybrid functional's, and we haven't tested it against measurement.", "With spin–orbit coupling a gap in r²SCAN is usually too narrow, so it needn't be nearer the real one than the gap without."], "caution": "Some of these results are doubtful; see the notes after them.", "structure": {"origin_choice": 2, "cell": {"a": 7.16, "c": 11.995}, "sites": [["Ba", "4a", 0, 0.75, 0.125], ["U", "8d", 0, 0, 0.5], ["O", "4b", 0, 0.25, 0.375], ["O", "8e", 0, 0.25, 0.1539], ["O", "16f", 0.2383, 0, 0]], "relaxed_in": "r²SCAN", "starting_structure": "a calculated one from the Materials Project"}, "values": {"net_doping_per_cm3": [1e+18, 1e+19, 1e+20, 1e+21], "seebeck_coefficient_microvolt_per_K": {"300 K": [779, 581, 383, 187], "600 K": [828, 630, 431, 232], "900 K": [850, 652, 453, 253]}, "seebeck_coefficient_with_scattering_by_density_of_states_microvolt_per_K": {"300 K": [752, 554, 358, 174], "600 K": [841, 642, 444, 250], "900 K": [876, 677, 479, 282]}, "seebeck_coefficient_by_axis_microvolt_per_K": {"a": {"300 K": [777, 579, 380, 184], "600 K": [826, 627, 429, 230], "900 K": [849, 651, 452, 252]}, "c": {"300 K": [830, 631, 434, 240], "600 K": [860, 662, 463, 261], "900 K": [866, 668, 469, 267]}}, "conductivity_over_relaxation_time_1e18_per_ohm_m_s": {"300 K": [0.0031, 0.031, 0.3, 2.8], "600 K": [0.0021, 0.021, 0.21, 2.0], "900 K": [0.0017, 0.017, 0.17, 1.7]}, "conductivity_over_relaxation_time_by_axis_1e18_per_ohm_m_s": {"a": {"300 K": [0.0044, 0.044, 0.44, 4.0], "600 K": [0.003, 0.03, 0.3, 2.8], "900 K": [0.0024, 0.024, 0.24, 2.3]}, "c": {"300 K": [0.0004, 0.004, 0.04, 0.41], "600 K": [0.0004, 0.004, 0.04, 0.4], "900 K": [0.00036, 0.0036, 0.036, 0.36]}}, "undoped_seebeck_coefficient_microvolt_per_K": {"900 K": 214}, "undoped_seebeck_coefficient_with_scattering_by_density_of_states_microvolt_per_K": {"900 K": 330}, "undoped_seebeck_coefficient_by_axis_microvolt_per_K": {"a": {"900 K": 208}, "c": {"900 K": 291}}, "undoped_conductivity_over_relaxation_time_1e18_per_ohm_m_s": {"900 K": 3.8e-05}, "undoped_conductivity_over_relaxation_time_by_axis_1e18_per_ohm_m_s": {"a": {"900 K": 5.3e-05}, "c": {"900 K": 7.5e-06}}, "undoped_carriers_of_each_sign_per_cm3": {"900 K": 1.3e+16}, "fermi_level_below_the_valence_band_top_eV": {"300 K": [-0.18, -0.12, -0.06, 0.01], "600 K": [-0.41, -0.29, -0.17, -0.05], "900 K": [-0.65, -0.47, -0.29, -0.11]}, "conductivity_mass_in_electron_masses": {"300 K": [9.2, 9.2, 9.3, 10], "600 K": [13, 13, 13, 14], "900 K": [16, 16, 16, 17]}, "seebeck_mass_in_electron_masses": {"300 K": [9.1, 9.1, 9.1, 8.6], "600 K": [6.7, 6.7, 6.6, 6.3], "900 K": [5.3, 5.3, 5.3, 5.0]}, "highest_power_factor_over_relaxation_time_1e10_W_per_m_K2_s": {"300 K": 9.8, "600 K": 11, "900 K": 11}, "doping_at_that_power_factor_per_cm3": {"300 K": 1e+21, "600 K": 1e+21, "900 K": 1e+21}, "seebeck_coefficient_at_that_power_factor_microvolt_per_K": {"300 K": 187, "600 K": 232, "900 K": 253}, "gap_of_these_bands_eV": 1.97}, "ground_state": {"method": "r²SCAN", "program": "dft", "energy_above_hull_meV_per_atom": 0, "magnetic_order": "none"}, "notes_on_the_results": {"notes": ["The holes are so heavy that they may hop rather than move in bands, which the calculation assumes.", "The bands have a gap of 1.97 eV, against a gap of 2.37 eV without spin–orbit coupling. r²SCAN puts empty f bands too low and filled ones too high, so these results would be unreliable if the narrow f bands of U lay near a band edge, which this calculation doesn't tell.", "Within 0.3 eV of their top, the valence bands have maxima at Γ (one valley) and at the zone-boundary point k = (0, 0, 1) (one valley, 0.01 eV lower). Here k is in the reciprocal axes of the conventional cell. Valleys with a barrier of under 15 meV between them count as one.", "The undoped values hang on the gap, and the coefficient above all on the assumption that electrons and holes have the same relaxation time. At 900 K they hold only for a perfect crystal, since a real one's defects can outnumber so few carriers. At 900 K the coefficient can be tens of μV/K off, since the sums count no state over 18 kT from the Fermi level. At 300 and 600 K the gap is too wide for the sums to give them.", "The highest power factor is sought among the dopings of 10¹⁷ to 10²¹ per cm³ that give the coefficient the carriers' own sign, and leave the Fermi level within 0.5 eV of the gap. At 300, 600 and 900 K it is still rising at one of those limits."]}, "run_times": {"this_property": ["r²SCAN+SOC single point with band energies, 2 runs (20 atoms, 32 k-points): 18 s (bands at 21 k-points) and 32 s (bands at 53 k-points) on 16 vCPUs (AMD EPYC).", "BoltzTraP2, band interpolation and Boltzmann transport (20 atoms, 19 bands, 46 irreducible k-points): 6 s on 4 vCPUs (AMD EPYC).", "BoltzTraP2, band interpolation and search for valleys (20 atoms, 19 bands, 46 irreducible k-points): 2 s on 4 vCPUs (AMD EPYC).", "Together these used 14 vCPU-minutes."]}}